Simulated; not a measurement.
{"formula": "Nb4GaSnC2", "space_group": "P-6m2", "property": "electron–phonon coupling and superconductivity", "method": {"name": "Harmonic phonons and their coupling to the electrons by linear response in r²SCAN, without spin–orbit coupling, and then the isotropic Eliashberg equations, with an assumed μ* of 0.13, the conventional value (arXiv:cond-mat/9604124), which we take at the phonons' root mean square energy", "program": "dft", "known_error": "In our tests on 39 superconductors it gave 0.3 to 5.5 times the measured transition temperature, and typically 1.3 times, on 20 its λ was typically 1.5 times the value inferred from experiment, and a few metals that hardly superconduct, or don't, got transitions of up to 12 K."}, "notes": ["The mesh of phonons stands for a supercell 13 Å wide. The electrons' smearing of 0.4 eV, with which the phonons were calculated, can hide a weak charge-density wave. For the sums over the Fermi surface, the phonons and their coupling were interpolated onto a much denser mesh.", "Our own script gets the gap at 0 K, which is Δ and not 2Δ, from the isotropic transition by Mitrović's fit, the coherence length from that gap, and the penetration depth from λ and the plasma energy, as means over directions for a crystal without defects."], "caution": "Some of these results are doubtful; see the notes after them.", "structure": {"cell": {"a": 3.198, "c": 13.68}, "sites": [["Nb", "2g", 0, 0, 0.3294], ["Nb", "2h", "1/3", "2/3", 0.1561], ["Ga", "1a", 0, 0, 0], ["Sn", "1d", "1/3", "2/3", 0.5], ["C", "2i", "2/3", "1/3", 0.2426]], "relaxed_in": "r²SCAN", "starting_structure": "a calculated one from the Open Quantum Materials Database"}, "values": {"electron_phonon_coupling_lambda": 0.6, "lambda_by_the_element_that_moves": {"Nb": 0.34, "Ga": 0.08, "Sn": 0.08, "C": 0.09}, "three_lowest_branches_share_of_lambda_percent": 15, "most_strongly_coupled_share_of_the_zone_that_gives_half_of_lambda_percent": 42, "superconducting_temperature_K": 3.7, "superconducting_temperature_at_other_mu_star_K": {"0.10": 5.4, "0.16": 2.3}, "superconducting_temperature_anisotropic_K": 4.2, "superconducting_temperature_by_mcmillans_formula_K": 4.2, "superconducting_temperature_by_allen_and_dynes_formula_K": 4.4, "superconducting_gap_meV": 0.56, "gap_spread_percent": 54, "london_penetration_depth_nm": 52, "coherence_length_nm": 130, "sommerfeld_coefficient_with_phonon_enhancement_mJ_per_K2_per_mol_of_formula_units": 14, "states_of_both_spins_at_fermi_level_per_eV_per_atom": 0.46, "plasma_energy_eV": 4.8, "root_mean_square_fermi_speed_1e6_m_per_s": 0.54, "coupling_weighted_logarithmic_mean_phonon_energy_meV": 23, "coupling_weighted_root_mean_square_phonon_energy_meV": 34, "lambda_times_mean_square_phonon_energy_meV2": 710, "phonon_energy_below_which_half_of_lambda_lies_meV": 22, "highest_phonon_energy_meV": 77}, "ground_state": {"method": "r²SCAN", "program": "dft", "energy_above_hull_meV_per_atom": 9, "magnetic_order": "none"}, "notes_on_the_results": {"notes": ["The anisotropic transition temperature is from equations that let the gap vary over the Fermi surface, and follow the density of states away from the Fermi level. At a quarter of that temperature, the middle 90% of the states at the Fermi level have gaps of 0.45 to 0.78 meV, a spread of 54% of their mean.", "With an eighth of the points on the mesh for the Fermi surface, λ comes out within 1%, and the transition within 0.1 K. The full mesh's density of states is within 3% of the converged one. The phonons' own mesh wasn't refined. At q = (0, 0, 0.5) and q = (0.5, 0, 0.5) in the reciprocal axes of the cell that is given, where a distortion would double the primitive cell, the phonons are merely interpolated, so an instability there could be missed."]}, "run_times": {"this_property": ["r²SCAN single point, 2 runs (8 atoms): 7 s (98 k-points) and 21 s (1,024 k-points) on 4 vCPUs (Intel Xeon).", "r²SCAN relaxation (8 atoms, 432 k-points, 4 steps): 19 s on 4 vCPUs (Intel Xeon).", "r²SCAN relaxation (8 atoms, 1,024 k-points, 4 steps): 15 s on 16 vCPUs (Intel Xeon).", "r²SCAN DFPT electron–phonon coupling with its ground state, Boltzmann resistivity and Eliashberg equations (8 atoms, 432 k-points, 16-point q-mesh, 8,192-point fine k- and q-mesh): 11 min on 60 vCPUs (Intel Xeon).", "Together these used 11 vCPU-hours."]}}